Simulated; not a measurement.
{"material": "amorphous SiO₂/largely crystalline HfO₂ with an oxide layer of 75% Sr and 25% V", "family": "dipole layers between amorphous silica and largely crystalline hafnia", "design": {"dopant": "V", "codopant": "Sr", "share": 75}, "added_cations_1e14_per_cm2": {"Sr": 5.44, "V": 1.81}, "method": "Learned potentials made this structure. NEP89 quenched the two films, and PET-MAD relaxed them, and then, with every mass set to 25 u, melted the middle of the stack at 5000 K, held it at 3200 K for 4.5 ps, cooled it to 1400 K in 9 ps and then to 100 K, and relaxed it. r²SCAN at 500 eV (PAW, Γ point, dipole correction) then relaxed it for up to 12 steps, towards 0.12 eV/Å. Atoms tagged 0 stayed where the potentials put them, and those tagged 2 moved as one body. The undoped stacks' and crystalline oxides' values were calculated beforehand in the DFT code, with the same PAW files. A threshold shift is the vacuum step of a blank, which is the same stack with a layer of HfO₂, less this stack's.", "check_against_measurements": "This method missed its check: for six elements, differences between mean shifts were 0.32 V off, where 0.25 was allowed and predicting no change gives 0.44. That supports a large change's direction, and not its size. The other quantities are unchecked. Measured with Sr alone, in other stacks: the most negative of five caps of unknown dose (Kirsch et al., Applied Physics Letters, 2008), whose shifts were 0.25 to 0.6 V in size (Sivasubramani et al., VLSI Symposium 2007). No measured shift was compared for V.", "limits": "There is no silicon channel, gate metal or fixed charge, and the layer was put at the interface by hand. The potentials have no explicit long-range electrostatics. PET-MAD's energies favour large dipoles more than r²SCAN's do, so it probably exaggerates differences between layers. The slab's free faces can set its gap. The melt's height is fixed by an assumed volume for each oxide, which the added thickness mostly repeats.", "note": "This is one small glass. Its step scatters from glass to glass by 0.6 to 1.2 V, depending on the layer, so only the mean of many is a prediction. A state's shares are as the DFT code divides it among the atoms, and another division would give other shares.", "zero_of_the_shifts": "The blank only adds HfO₂ to HfO₂, which should shift nothing, yet its vacuum step lies 0.26 ± 0.05 V from that of the stack with no layer, for an unknown cause. So the zero of these shifts is unsure by about that much, and those from the blank were mostly more negative than the measured ones.", "threshold_shift_of_all_cells_V": {"mean": -0.966, "standard_error": 0.083, "cells": 128, "mean_from_the_stack_with_no_layer": -0.702}, "r2SCAN": {"vacuum_step_hafnia_less_silica_eV": 0.538, "slab_gap_eV": 1.94, "highest_filled_state_shares": {"O": 0.96, "Si": 0.0, "Hf": 0.04, "Sr": 0.0, "V": 0.0}, "lowest_empty_state_shares": {"O": 0.27, "Si": 0.0, "Hf": 0.03, "Sr": 0.01, "V": 0.69}, "threshold_shift_V": -1.545, "largest_force_left_eV_per_angstrom": 0.075, "dopants": {"Sr": {"effective_coordination_number": 5.21, "oxygen_bond_angstrom": 2.496, "share_of_its_oxygens_on_Si": 0.38, "share_of_its_oxygens_on_Hf": 0.58}, "V": {"effective_coordination_number": 3.77, "oxygen_bond_angstrom": 1.746, "share_of_its_oxygens_on_Si": 0.0, "share_of_its_oxygens_on_Hf": 0.67}}, "Si_O_Si_bridges": 45, "oxygens_on_one_Si": 6, "O_O_bonds": 0}, "structure_from_the_learned_potentials": {"cell_angstrom": [10.5, 10.5, 29.0], "elements": "O Si O Si O O O O O O Si O Si O O O O Si O Si O O O Si O O Si O O O O Si Si Si O O Si O Si O O O O O O O Si Si Si O Si O Si Si O Si O O O O Si O Si Si O O O O O O Si O O Hf O O Hf Hf Hf Hf O Hf O O Hf O Hf Hf Hf Hf O Hf O O O Hf O O Hf Hf O O O O O O O O O O O Hf Hf O O O O O Hf O Hf Hf O Hf Hf O O O Hf O O O O O O O Hf O O O O O O O Sr O Sr O O Sr V Sr O O O O Sr Sr O O V O O", "tags": "0111001110100100101001000110011000001110001100011101000001111011111110112112122221121222211112211221122221221212112122212112111222211211111212111111111111111111111", "positions_angstrom": [[3.092, 1.121, 7.444], [0.352, 8.381, 11.213], [5.248, 5.961, 9.755], [5.847, 9.208, 10.741], [2.183, 6.984, 5.653], [3.866, 6.94, 7.693], [1.856, 2.235, 9.437], [0.12, 7.069, 10.277], [3.159, 0.835, 11.348], [9.058, 6.115, 8.362], [2.881, 9.843, 10.6], [5.565, 9.463, 7.286], [1.804, 0.98, 8.409], [1.405, 5.65, 12.366], [3.583, 2.873, 5.63], [0.832, 9.074, 6.291], [10.441, 4.376, 9.296], [8.568, 6.41, 6.852], [2.004, 10.14, 9.282], [7.041, 9.083, 7.847], [3.903, 4.361, 7.927], [10.296, 7.799, 12.646], [1.005, 6.893, 7.964], [4.42, 4.039, 6.413], [9.868, 6.897, 5.962], [5.894, 7.797, 11.614], [8.074, 2.83, 14.506], [9.535, 0.22, 5.283], [8.294, 2.97, 7.912], [0.791, 1.597, 11.753], [4.3, 9.233, 10.211], [8.001, 0.454, 5.816], [0.483, 0.132, 6.018], [3.167, 1.306, 5.839], [6.786, 10.088, 5.078], [8.024, 4.979, 6.229], [2.668, 5.157, 11.494], [6.63, 5.41, 12.004], [7.966, 4.504, 11.981], [7.524, 7.674, 7.093], [7.779, 2.079, 5.637], [0.487, 0.898, 7.465], [6.875, 9.019, 9.469], [9.26, 5.323, 12.498], [7.997, 10.326, 7.345], [5.934, 3.531, 6.619], [3.774, 6.914, 6.049], [9.107, 3.302, 9.345], [2.138, 2.108, 11.011], [1.944, 8.804, 11.444], [7.532, 3.424, 6.561], [7.547, 3.279, 12.984], [3.947, 5.738, 8.8], [5.308, 9.598, 5.688], [4.627, 8.132, 5.337], [0.841, 7.464, 6.44], [4.285, 0.281, 5.271], [9.454, 1.82, 10.006], [6.152, 10.394, 11.758], [10.139, 9.766, 10.718], [9.86, 0.821, 11.253], [4.343, 5.45, 5.585], [0.024, 6.052, 9.006], [5.451, 6.26, 11.348], [8.125, 3.976, 10.461], [4.056, 5.787, 12.096], [2.757, 3.484, 11.623], [2.69, 5.583, 9.903], [9.116, 0.65, 12.635], [1.712, 0.873, 5.206], [0.011, 6.194, 13.133], [0.097, 6.184, 14.712], [3.721, 3.072, 21.915], [6.57, 10.1, 19.379], [1.237, 10.096, 18.604], [8.921, 8.318, 23.87], [3.354, 10.117, 19.739], [10.218, 3.067, 23.498], [2.307, 8.32, 22.397], [4.97, 3.068, 23.5], [6.442, 10.068, 22.108], [6.612, 2.149, 16.864], [1.08, 2.333, 17.323], [8.97, 6.567, 21.912], [9.845, 9.611, 20.02], [8.921, 1.32, 23.87], [10.218, 6.567, 23.498], [10.219, 10.066, 23.499], [7.555, 1.318, 22.394], [1.572, 6.62, 19.091], [2.466, 8.308, 20.296], [4.563, 2.905, 19.84], [6.367, 2.912, 18.688], [8.97, 10.066, 21.913], [3.672, 8.32, 23.873], [2.089, 9.469, 16.818], [3.379, 3.039, 18.183], [3.672, 4.824, 23.874], [2.306, 4.821, 22.398], [4.809, 6.704, 19.884], [5.177, 10.337, 14.752], [0.862, 4.818, 23.92], [3.672, 1.321, 23.872], [8.922, 4.819, 23.871], [1.193, 6.57, 22.109], [10.017, 3.945, 19.194], [8.972, 3.068, 21.912], [6.115, 8.317, 23.918], [7.324, 1.395, 14.784], [6.443, 3.067, 22.109], [5.056, 0.889, 19.878], [4.969, 10.067, 23.499], [10.192, 0.907, 17.684], [7.908, 8.596, 20.29], [6.114, 1.317, 23.921], [10.196, 1.365, 19.672], [1.192, 3.068, 22.111], [1.193, 10.07, 22.11], [7.556, 4.818, 22.394], [7.647, 1.087, 20.317], [2.305, 1.319, 22.398], [8.358, 6.549, 19.587], [10.341, 7.696, 19.734], [7.555, 8.318, 22.395], [1.37, 3.288, 19.203], [2.066, 4.883, 20.293], [6.27, 0.122, 17.382], [3.721, 10.069, 21.914], [4.969, 6.567, 23.498], [6.442, 6.567, 22.107], [3.721, 6.57, 21.914], [7.796, 4.737, 20.325], [3.709, 8.433, 15.842], [0.864, 8.318, 23.922], [8.599, 2.164, 17.598], [2.551, 1.571, 20.234], [8.42, 2.894, 19.661], [6.516, 6.802, 18.975], [8.977, 6.264, 17.801], [0.864, 1.317, 23.922], [3.504, 6.645, 18.439], [6.114, 4.816, 23.92], [8.885, 9.852, 18.304], [1.407, 5.024, 17.858], [2.808, 6.04, 16.132], [1.301, 7.684, 17.203], [7.435, 9.696, 13.664], [6.523, 8.455, 15.853], [2.607, 0.878, 15.727], [0.672, 1.29, 14.239], [3.031, 2.414, 16.433], [9.406, 8.042, 16.482], [2.494, 3.557, 15.358], [4.961, 4.756, 20.225], [9.649, 2.919, 14.647], [3.798, 9.979, 17.771], [5.22, 1.742, 13.318], [9.891, 4.419, 16.61], [0.221, 10.184, 16.056], [7.362, 3.709, 15.68], [5.186, 9.418, 16.143], [4.758, 2.415, 16.026], [5.094, 8.847, 19.898]]}, "structure_after_r2SCAN": {"cell_angstrom": [10.5, 10.5, 29.0], "elements": "O Si O Si O O O O O O Si O Si O O O O Si O Si O O O Si O O Si O O O O Si Si Si O O Si O Si O O O O O O O Si Si Si O Si O Si Si O Si O O O O Si O Si Si O O O O O O Si O O Hf O O Hf Hf Hf Hf O Hf O O Hf O Hf Hf Hf Hf O Hf O O O Hf O O Hf Hf O O O O O O O O O O O Hf Hf O O O O O Hf O Hf Hf O Hf Hf O O O Hf O O O O O O O Hf O O O O O O O Sr O Sr O O Sr V Sr O O O O Sr Sr O O V O O", "tags": "0111001110100100101001000110011000001110001100011101000001111011111110112112122221121222211112211221122221221212112122212112111222211211111212111111111111111111111", "positions_angstrom": [[3.092, 1.121, 7.444], [0.392, 8.356, 11.18], [5.265, 5.942, 9.722], [5.861, 9.175, 10.711], [2.183, 6.984, 5.653], [3.866, 6.94, 7.693], [1.884, 2.245, 9.402], [0.147, 7.035, 10.261], [3.214, 0.814, 11.278], [9.058, 6.115, 8.362], [2.915, 9.821, 10.555], [5.565, 9.463, 7.286], [1.804, 0.98, 8.409], [1.433, 5.617, 12.292], [3.583, 2.873, 5.63], [0.832, 9.074, 6.291], [10.468, 4.361, 9.238], [8.568, 6.41, 6.852], [2.025, 10.127, 9.243], [7.041, 9.083, 7.847], [3.903, 4.361, 7.927], [10.335, 7.763, 12.604], [1.005, 6.893, 7.964], [4.42, 4.039, 6.413], [9.868, 6.897, 5.962], [5.899, 7.769, 11.577], [8.223, 2.687, 14.297], [9.535, 0.22, 5.283], [8.294, 2.97, 7.912], [0.841, 1.534, 11.665], [4.325, 9.205, 10.147], [8.001, 0.454, 5.816], [0.483, 0.132, 6.018], [3.167, 1.306, 5.839], [6.786, 10.088, 5.078], [8.024, 4.979, 6.229], [2.704, 5.126, 11.46], [6.669, 5.387, 11.942], [7.989, 4.468, 11.893], [7.524, 7.674, 7.093], [7.779, 2.079, 5.637], [0.487, 0.898, 7.465], [6.9, 8.977, 9.448], [9.293, 5.303, 12.331], [7.997, 10.326, 7.345], [5.934, 3.531, 6.619], [3.774, 6.914, 6.049], [9.141, 3.284, 9.312], [2.188, 2.086, 10.972], [1.982, 8.786, 11.401], [7.532, 3.424, 6.561], [7.6, 3.211, 12.838], [3.947, 5.738, 8.8], [5.308, 9.598, 5.688], [4.627, 8.132, 5.337], [0.841, 7.464, 6.44], [4.285, 0.281, 5.271], [9.505, 1.802, 9.936], [6.21, 10.361, 11.687], [10.19, 9.719, 10.615], [9.91, 0.776, 11.166], [4.343, 5.45, 5.585], [0.03, 6.034, 8.996], [5.477, 6.23, 11.321], [8.124, 3.969, 10.362], [4.09, 5.745, 12.063], [2.794, 3.465, 11.56], [2.698, 5.59, 9.88], [9.166, 0.567, 12.525], [1.712, 0.873, 5.206], [0.027, 6.129, 13.03], [0.072, 6.034, 14.592], [3.934, 2.729, 21.599], [6.786, 9.771, 19.09], [1.522, 9.771, 18.291], [9.134, 7.975, 23.554], [3.574, 9.774, 19.421], [10.431, 2.724, 23.182], [2.52, 7.977, 22.081], [5.183, 2.725, 23.183], [6.654, 9.725, 21.791], [6.843, 1.856, 16.631], [1.33, 1.99, 16.972], [9.183, 6.224, 21.596], [10.066, 9.289, 19.743], [9.134, 0.977, 23.553], [10.431, 6.224, 23.181], [10.432, 9.724, 23.182], [7.768, 0.975, 22.078], [1.789, 6.312, 18.782], [2.688, 7.964, 19.976], [4.787, 2.57, 19.56], [6.608, 2.585, 18.452], [9.183, 9.724, 21.596], [3.885, 7.978, 23.557], [2.301, 9.133, 16.497], [3.622, 2.726, 17.87], [3.884, 4.481, 23.558], [2.518, 4.478, 22.082], [5.046, 6.361, 19.596], [5.39, 10.073, 14.545], [1.075, 4.475, 23.604], [3.884, 0.978, 23.556], [9.134, 4.476, 23.554], [1.406, 6.227, 21.793], [10.265, 3.546, 18.859], [9.185, 2.725, 21.595], [6.328, 7.974, 23.602], [7.504, 1.232, 14.562], [6.656, 2.724, 21.793], [5.277, 0.552, 19.584], [5.182, 9.724, 23.183], [10.43, 0.576, 17.428], [8.121, 8.271, 19.975], [6.327, 0.974, 23.604], [10.433, 0.975, 19.393], [1.405, 2.725, 21.794], [1.406, 9.727, 21.794], [7.769, 4.475, 22.078], [7.892, 0.739, 20.005], [2.518, 0.976, 22.082], [8.571, 6.232, 19.312], [10.58, 7.387, 19.46], [7.768, 7.975, 22.079], [1.638, 2.976, 18.879], [2.282, 4.557, 19.976], [6.512, -0.166, 17.106], [3.934, 9.726, 21.598], [5.182, 6.224, 23.182], [6.655, 6.224, 21.791], [3.934, 6.228, 21.598], [8.044, 4.402, 20.012], [3.899, 8.119, 15.495], [1.076, 7.975, 23.606], [8.834, 1.812, 17.296], [2.772, 1.249, 19.902], [8.649, 2.56, 19.382], [6.743, 6.447, 18.657], [9.272, 5.958, 17.569], [1.076, 0.974, 23.606], [3.746, 6.316, 18.153], [6.327, 4.474, 23.604], [9.146, 9.516, 17.995], [1.665, 4.694, 17.54], [3.161, 5.698, 15.915], [1.553, 7.353, 16.916], [7.592, 9.521, 13.531], [6.701, 8.15, 15.607], [2.879, 0.581, 15.403], [0.834, 1.153, 14.136], [3.249, 2.112, 16.127], [9.593, 7.743, 16.222], [2.723, 3.229, 15.002], [5.198, 4.418, 19.939], [9.8, 2.823, 14.314], [4.047, 9.632, 17.436], [5.3, 1.586, 13.293], [10.106, 4.142, 16.369], [0.456, 9.88, 15.763], [7.558, 3.512, 15.529], [5.356, 9.103, 15.901], [4.988, 2.14, 15.754], [5.31, 8.507, 19.562]]}, "run_times": ["melt and quench of 2 cells with the learned potential PET-MAD, 64 runs (163 atoms): 2,560 to 5,248 s each on 4 vCPUs (AMD EPYC, Intel Xeon).", "r²SCAN relaxation, 128 runs (163 atoms): 107 to 1,574 s each on 16 vCPUs (AMD EPYC, Intel Xeon).", "HSE06 single point, 4 runs (163 atoms): 439 to 1,027 s each on 16 vCPUs (AMD EPYC, Intel Xeon)."]}